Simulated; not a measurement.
{"formula": "Au2AlSn2", "space_group": "Cmc2_1", "property": "optical response and colour of a metal", "method": {"name": "r²SCAN", "program": "dft", "known_error": "In our tests on 21 metals, its reflectance near 633 nm missed the measured one by 4 percentage points in the median, but by 19 to 28 in copper, TiN and AuAl₂, and in an earlier test by 38 in VN."}, "notes": ["The spectrum is that of independent particles, without local fields or spin–orbit coupling. The free electrons' damping isn't calculated, but taken as 0.1 eV. The transitions between bands are smeared by 0.1 eV, and their lifetimes, which would smooth peaks and dips, are left out.", "A reflectance is a flat surface's at normal incidence, and the colour is that of its mirror reflection in daylight. They and ε are means over polarisations. The film is free-standing and has that mean ε, and the sunlight is AM1.5G. The sphere is far smaller than the wavelength, and a value for a range is a mean over photon energy. The dip is the lowest clear local minimum from 390 to 750 nm, and its place is only rough.", "r²SCAN puts the filled d bands of Au too high, so any transitions from them begin too low, in a true metal by some tenths of an eV.", "The lowest plasmon is taken as the first energy at which ε₁ rises through zero with an ε₂ under 2, or under 5 if that zero is sharp. The strongest peak of energy loss can lie far higher. Over 8 eV ε₁ often grazes zero, so the plasmon can be many eV wide, and another zero could have counted. Its energy hasn't been tested against measurement."], "values": {"unscreened_plasma_energy_of_free_electrons_eV": 3.76, "least_unscreened_plasma_energy_over_polarisations_eV": 2.51, "polarisation_of_plasmon_and_onset": "along a", "lowest_plasmon_eV": 13.08, "interband_onset_eV": null, "reflectance_percent": {"450 nm": 58, "550 nm": 59, "633 nm": 62, "650 nm": 63}, "permittivity_at_633_nm": {"ε1": -7.2, "ε2": 23}, "dip_in_reflectance": {"wavelength_nm": 390, "reflectance_percent": 53}, "interband_ε2": {"0.5 eV": 74, "0.75 eV": 45, "1 eV": 34, "1.25 eV": 44, "1.5 eV": 37, "2 eV": 22, "3 eV": 13, "5 eV": 5.4}, "plasmonic_quality_−ε1/ε2_at_633_nm": 0.31, "colour_CIELAB": {"L*": 82, "a*": 0, "b*": 2, "C*": 2}, "sunlight_absorbed_by_an_opaque_piece_percent": 37, "daylight_through_a_10_nm_film_percent": 21, "width_of_hyperbolic_range_eV": 0.0, "absorption_of_a_small_sphere_in_water_um2_per_um3": {"400 to 700 nm": 15, "700 to 1350 nm": 3.7}, "mean_interband_ε2_from_800_to_2500_nm": 44}, "structure": {"cell": {"a": 4.297, "b": 13.092, "c": 8.512}, "sites": [["Au", "4a", 0, 0.0537, 0], ["Au", "4a", 0, 0.2561, 0.0965], ["Al", "4a", 0, 0.3576, 0.6101], ["Sn", "4a", 0, 0.1228, 0.6909], ["Sn", "4a", 0, 0.4334, 0.916]], "relaxed_in": "r²SCAN", "starting_structure": "a calculated one from the Alexandria database"}, "ground_state": {"method": "r²SCAN", "program": "dft", "energy_above_hull_meV_per_atom": 83, "magnetic_order": "none"}, "notes_on_the_results": {"notes": ["The free electrons' plasma energy is 3.76 eV (5.0 along a, 3.3 along b and 2.5 along c). The plasmon is given for light polarised along a, where the crystal conducts best. That polarisation's ε₁ first rises through zero at 1.11 eV, but with an ε₂ of 34 that is too damped to count as a plasmon. The lowest zero that is sharp, or has little loss, is the plasmon at 13.08 eV.", "Up to 8 eV, the mean ε₂ of the transitions between bands has local peaks of 77 at 0.4 eV and 48 at 1.3 eV. For light polarised along a, the ε₂ of the transitions between bands is already over 1 at 0.3 eV, the lowest energy that is looked at, so no onset is given. A clear window, in which it stays under 1 just above the plasmon, is looked for only where the plasmon lies under 5 eV.", "At 633 nm, depending on the polarisation, it reflects 65% along a, 61% along b and 61% along c, a contrast of 4 points.", "The absorption of a small sphere of it in water has no strong, clear peak between 0.5 and 5 eV, but rises to 98 μm² per μm³ by 5 eV. The sphere's plasmon needs ε₁ near −3.5 and a small ε₂.", "From 0.74 eV to 1.10 eV, ε₁ is negative for one polarisation and positive for another, and that is the widest of several such stretches. But to count as hyperbolic it has to be larger in size than ε₂ in both, and no such range is 0.05 eV wide. Within that stretch it comes nearest at 0.87 eV, where ε is −15 + 40i along a, −5.7 + 49i along b and 11 + 30i along c."]}, "run_times": {"this_property": ["r²SCAN single point with independent-particle optics (10 atoms, 240 k-points, 60-point k-mesh for the optics, 137 bands, k·p interpolation between the k-points): 2.4 min on 4 vCPUs (Intel Xeon)."]}}